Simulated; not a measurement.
{"formula": "Sr2Ca6Mn8O21", "space_group": "P1", "property": "relaxed structure and formation energy", "method": {"name": "r²SCAN+U (U = 1.7 eV on Mn)", "program": "dft", "known_error": "On oxides and halides with a U in our tests, it missed measured formation enthalpies by 0.03 eV per atom and volumes by 1% on average. Its competing phases and elements may have used any of our builds. Put on one zero, their energies agreed within 0.13 meV per atom in nine of ten, but about one magnetic run in fifty ended in another state."}, "notes": ["The hull is built from a list of measured and predicted phases of these elements, in the same method. Most of those were relaxed by a learned potential and then loosely by DFT, which in a few left the potential's cell as it was.", "The energies of the metals with a U, and of O₂, F₂ and Cl₂, each have a shift that is fitted to measured formation enthalpies.", "The states at the Fermi level are averaged over about 0.1 eV.", "A label such as Sr1 counts that element's sites, in the structure's order.", "The formation energy is relative to fcc Sr (ferromagnetic in r²SCAN, unlike the real metal; the moments lower that metal by about 8 meV per Sr atom), fcc Ca, Mn's fitted energy and O₂'s fitted energy.", "r²SCAN+U can choose the wrong magnetic order, or give one to a crystal that really has none."], "caution": "Some of these results are doubtful; see the notes after them.", "structure": {"cell": {"a": 7.535, "b": 7.548, "c": 7.789, "alpha": 90.16, "beta": 93.13, "gamma": 90.5}, "sites": [["Sr", "1a", 0.005, 0.0012, -0.0061], ["Sr", "1a", 0.0226, 0.0093, 0.4808], ["Ca", "1a", 0.007, 0.4881, 0.4895], ["Ca", "1a", 0.4912, 0.5066, 0.9717], ["Ca", "1a", 0.4939, 0.0352, 0.9736], ["Ca", "1a", 0.5035, 0.0454, 0.4962], ["Ca", "1a", 0.4978, 0.5113, 0.4833], ["Ca", "1a", 1.0102, 0.4954, 0.9899], ["Mn", "1a", 0.2517, 0.7549, 0.7318], ["Mn", "1a", 0.259, 0.262, 0.2335], ["Mn", "1a", 0.263, 0.264, 0.7332], ["Mn", "1a", 0.283, 0.7609, 0.2431], ["Mn", "1a", 0.7274, 0.7567, 0.2286], ["Mn", "1a", 0.7483, 0.2644, 0.7399], ["Mn", "1a", 0.7552, 0.7523, 0.7519], ["Mn", "1a", 0.7616, 0.2612, 0.2419], ["O", "1a", 0.0107, 0.3008, 0.2334], ["O", "1a", 0.2024, 0.7219, 0.4692], ["O", "1a", 0.1993, 0.5028, 0.7613], ["O", "1a", 0.2991, 0.5105, 0.2041], ["O", "1a", 0.2454, 0.2377, 0.9755], ["O", "1a", 0.2515, 0.2846, 0.4888], ["O", "1a", 0.23, 0.009, 0.2557], ["O", "1a", 0.2895, 0.012, 0.7097], ["O", "1a", 0.296, 0.785, -0.0041], ["O", "1a", 0.5037, 0.7019, 0.7293], ["O", "1a", 0.5061, 0.3063, 0.7347], ["O", "1a", 0.512, 0.2257, 0.2379], ["O", "1a", 0.5336, 0.7889, 0.3568], ["O", "1a", 0.7154, 0.0074, 0.7607], ["O", "1a", 0.7818, 0.2307, 0.5027], ["O", "1a", 0.7952, 0.9981, 0.226], ["O", "1a", 0.7622, 0.2856, 0.9842], ["O", "1a", 0.7446, 0.5186, 0.2967], ["O", "1a", 0.8088, 0.5057, 0.7106], ["O", "1a", 0.7993, 0.7151, 0.0097], ["O", "1a", 1.0015, 0.8049, 0.7307]], "relaxed_in": "r²SCAN+U (U = 1.7 eV on Mn)", "before_relaxation": {"source": "a calculated one from the Materials Project", "space_group": "P1", "cell": {"a": 7.684, "b": 7.71, "c": 7.89, "alpha": 90.18, "beta": 92.23, "gamma": 90.08}, "sites": [["Sr", "1a", 0, 0, 0], ["Sr", "1a", 0.0286, 0.0144, 0.4768], ["Ca", "1a", 0.0234, 0.493, 0.4865], ["Ca", "1a", 0.4515, 0.5109, 0.9766], ["Ca", "1a", 0.4898, 0.0393, 0.9778], ["Ca", "1a", 0.5132, 0.0167, 0.4906], ["Ca", "1a", 0.5319, 0.4892, 0.4968], ["Ca", "1a", 0.9981, 0.4876, 0.9993], ["Mn", "1a", 0.2502, 0.7581, 0.7308], ["Mn", "1a", 0.2611, 0.2652, 0.2362], ["Mn", "1a", 0.2662, 0.2642, 0.7354], ["Mn", "1a", 0.2847, 0.7592, 0.2467], ["Mn", "1a", 0.7273, 0.7471, 0.2224], ["Mn", "1a", 0.7462, 0.2586, 0.7406], ["Mn", "1a", 0.7552, 0.7496, 0.7542], ["Mn", "1a", 0.7617, 0.2612, 0.2396], ["O", "1a", 0.0123, 0.2465, 0.2475], ["O", "1a", 0.1906, 0.734, 0.4661], ["O", "1a", 0.1949, 0.5024, 0.7705], ["O", "1a", 0.2361, 0.5153, 0.1936], ["O", "1a", 0.2394, 0.2297, 0.9771], ["O", "1a", 0.2636, 0.2987, 0.4919], ["O", "1a", 0.281, 0.0143, 0.2709], ["O", "1a", 0.2906, 0.0163, 0.7019], ["O", "1a", 0.3065, 0.7917, 0.0028], ["O", "1a", 0.5032, 0.697, 0.7277], ["O", "1a", 0.5062, 0.3077, 0.7605], ["O", "1a", 0.5128, 0.2917, 0.2153], ["O", "1a", 0.5317, 0.7482, 0.3568], ["O", "1a", 0.7057, 0.0025, 0.7566], ["O", "1a", 0.7569, 0.227, 0.499], ["O", "1a", 0.7569, 0.9936, 0.2308], ["O", "1a", 0.7925, 0.2679, 0.9788], ["O", "1a", 0.7943, 0.5188, 0.2859], ["O", "1a", 0.8056, 0.5033, 0.6989], ["O", "1a", 0.8146, 0.7234, 0.0066], ["O", "1a", 0.9998, 0.815, 0.729]]}}, "values": {"formation_energy_eV_per_atom": -2.524, "energy_above_hull_meV_per_atom": 101, "band_gap_eV": 0.0, "states_at_fermi_level_per_eV_per_atom": 0.1, "unenhanced_sommerfeld_coefficient_mJ_per_K2_per_mol_of_atoms": 0.23, "density_g_per_cm3": 4.47, "volume_Å3_per_atom": 11.95, "magnetic_order": "ferromagnetic", "kind_of_order_is_decided_in_this_method": false, "net_moment_μB_per_formula_unit": 30.0, "dimensions_of_bonding": 3, "is_polar": true, "nearest_neighbours_Å": {"Mn–O": 1.83, "Ca–O": 2.24, "Sr–O": 2.41}, "neighbours": {"Sr1": "10 O at 2.47 to 3.17 Å", "Sr2": "8 O at 2.41 to 2.93 Å [1 more O at 3.27 Å]", "Ca1": "7 O at 2.30 to 2.57 Å [1 more O at 3.04 Å]", "Ca2": "10 O at 2.38 to 3.09 Å and 1 Mn at 3.06 Å [1 more O at 3.22 Å]", "Ca3": "8 O at 2.41 to 2.94 Å [1 more O at 3.05 Å]", "Ca4": "8 O at 2.24 to 2.72 Å [2 more O at 3.15 to 3.17 Å]", "Ca5": "10 O at 2.34 to 3.02 Å [1 more O at 3.21 Å]", "Ca6": "9 O (7 at 2.32 to 2.67 and 2 at 3.05 to 3.09 Å) [1 more O at 3.20 Å]", "Mn1 and Mn8": "6 O at 1.90 to 2.08 Å [MnO₆ octahedron, angles 84 to 97°]", "Mn2": "6 O at 1.90 to 2.01 Å [MnO₆ octahedron, angles 85 to 94°]", "Mn3 and Mn6": "5 O at 1.85 to 1.96 Å [MnO₅ square pyramid]", "Mn4 and Mn7": "5 O at 1.91 to 2.05 Å [MnO₅ square pyramid]", "Mn5": "4 O at 1.83 to 1.89 Å [MnO₄, with angles of 91 to 156°]", "O1": "2 Mn at 1.90 Å (162° apart), 2 Ca at 2.40 and 2.44 Å and 2 Sr at 2.93 Å", "O2 and O20": "2 Mn at 1.84 to 2.07 Å (147 to 148° apart), 2 Ca (1 at 2.30 to 2.32 and 1 at 2.74 to 2.79 Å) and 1 Sr at 2.57 to 2.65 Å", "O3, O4 and O19": "2 Mn at 1.88 to 1.96 Å (148 to 159° apart) and 3 Ca at 2.34 to 2.86 Å", "O5, O6 and O17": "2 Mn at 1.91 to 2.02 Å (167 to 170° apart), 3 Ca at 2.41 to 2.75 Å and 1 Sr at 2.54 to 2.83 Å", "O7 and O16": "2 Mn at 1.89 to 2.01 Å (156 to 159° apart), 2 Sr at 2.41 to 2.58 Å and 1 Ca at 2.72 to 2.94 Å", "O8": "2 Mn at 1.92 and 1.97 Å (162° apart), 2 Ca at 2.39 and 2.51 Å and 2 Sr at 2.61 and 3.17 Å", "O9 and O15": "2 Mn at 1.90 to 2.08 Å (161 to 163° apart), 3 Ca (2 at 2.41 to 2.59 and 1 at 3.02 to 3.05 Å) and 1 Sr at 2.49 to 2.74 Å", "O10": "2 Mn at 1.93 and 1.95 Å (156° apart) and 2 Ca at 2.39 and 2.40 Å", "O11": "2 Mn at 1.85 and 1.86 Å (160° apart) and 4 Ca at 2.39 to 2.77 Å", "O12": "2 Mn at 1.90 and 1.93 Å (164° apart) and 4 Ca (2 at 2.44 to 2.50 and 2 at 2.88 to 2.97 Å)", "O13": "2 Mn at 1.83 and 2.05 Å and 2 Ca at 2.24 and 2.34 Å", "O14": "2 Mn at 1.95 and 1.96 Å (162° apart), 2 Ca at 2.43 and 2.55 Å and 1 Sr at 2.76 Å", "O18": "2 Mn at 1.88 and 2.00 Å (151° apart) and 3 Ca (1 at 2.42, 1 at 2.43 and 1 at 3.09 Å)", "O21": "2 Mn at 1.91 and 1.93 Å (156° apart) and 2 Sr at 2.50 and 2.53 Å"}, "shortest_distances_of_other_pairs_Å": {"Ca–Mn": 3.04, "Sr–Mn": 3.19, "Mn–Mn": 3.36, "Ca–Ca": 3.52, "Sr–Ca": 3.62, "Sr–Sr": 3.79}, "lowest_mixture_of_other_formulas": [{"formula": "CaMn2O4", "space_group": "Pbcm", "share_of_atoms": 0.568, "formation_energy_eV_per_atom": -2.469}, {"formula": "Sr7Mn4O15", "space_group": "P2_1/c", "share_of_atoms": 0.201, "formation_energy_eV_per_atom": -2.709, "structure_is_from": "the Materials Project"}, {"formula": "Ca2MnO4", "space_group": "I4_1/acd", "share_of_atoms": 0.162, "formation_energy_eV_per_atom": -2.784, "structure_is_from": "the Materials Project"}, {"formula": "CaO", "space_group": "Fm-3m", "share_of_atoms": 0.07, "formation_energy_eV_per_atom": -3.293, "structure_is_from": "the Materials Project"}], "energy_above_that_mixture_meV_per_atom": 101}, "notes_on_the_results": {"notes": ["DFT reaches this structure both by itself and after a learned potential has taken the relaxation's first steps. No distortion of lower symmetry was looked for, except any that an order of spins or orbitals brings, so the crystal may be unstable against one.", "The crystal's relaxation moved far from the starting structure.", "Through its 10 O, Sr1 shares faces with 1 Sr, 4 Ca and 4 Mn, edges with 1 Sr and 4 Mn, and corners with 8 Ca. Through its 8 O, Sr2 shares faces with 1 Sr, 2 Ca and 3 Mn, edges with 1 Sr and 2 Mn, and corners with 9 Ca and 3 Mn. Through its 7 to 10 O, each Ca shares faces with 0 to 2 Sr, 1 to 3 Ca and 1 to 4 Mn, edges with 0 to 2 Ca and 2 to 4 Mn, and corners with 2 to 4 Sr, 5 to 7 Ca and 0 to 3 Mn. Through its 4 to 6 O, each Mn shares faces with 0 to 2 Sr and 0 to 4 Ca, edges with 0 to 2 Sr and 2 to 3 Ca, and corners with 0 to 1 Sr, 0 to 4 Ca and 4 to 6 Mn (Mn–O–Mn 120 to 170°).", "No other structure of this formula was found to lie lower.", "The magnetic order is undecided, since the lowest states are too close to rank with confidence.", "Occupations of the d shells' natural orbitals, out of 1 for each spin, with U = 1.7 eV on Mn: Mn1, majority 1.00 × 2, 0.99, 0.76, 0.54 and minority 0.25, 0.20, 0.10, 0.09, 0.08; Mn2, majority 1.00, 0.99 × 2, 0.70, 0.53 and minority 0.26, 0.22, 0.11 × 2, 0.10; Mn3, majority 1.00, 0.99 × 2, 0.80, 0.58 and minority 0.25, 0.18, 0.12, 0.11 × 2; Mn4, majority 0.99 × 3, 0.95, 0.53 and minority 0.24, 0.14, 0.10, 0.09 × 2. Other sites are left out.", "The electrons with a U may settle in several states, and this is the lowest that a search found in this cell.", "The crystal comes out as a metal with its U, which suits insulators: a U favours moments, and an order of charges or orbitals that would open a gap can be missed."]}, "run_times": {"relaxation_and_ground_state": ["The learned potential PET-OMat, first guess at the structure, which DFT may not use (37 atoms): 18 s on 4 vCPUs (Intel Xeon).", "r²SCAN+U single point, 63 runs (spin-polarised): from 14 s (37 atoms, 16 k-points, light settings) to 10 min (37 atoms, 200 k-points) on 16 vCPUs, summing to 86 min.", "r²SCAN+U search for the lowest filling of the orbitals, 2 runs (37 atoms, 8 k-points, spin-polarised, light settings): 63 to 84 s each on 4 vCPUs (AMD EPYC).", "r²SCAN+U search for the lowest filling of the orbitals (37 atoms, 8 k-points, spin-polarised, light settings): 33 s on 16 vCPUs (AMD EPYC).", "r²SCAN+U relaxation, 9 runs (37 atoms, spin-polarised): from 99 s (36 k-points, 7 steps) to 7.8 min (90 k-points, 15 steps) on 16 vCPUs, summing to 45 min.", "r²SCAN+U single point with band energies, 2 runs (37 atoms, 200 k-points, spin-polarised): 3.6 min (bands at 46 k-points) and 6.7 min (bands at 294 k-points) on 16 vCPUs (AMD EPYC).", "Together these used 38 vCPU-hours."]}}